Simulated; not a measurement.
{"formula": "Ag2ZnP2O7", "space_group": "P4_2/mnm", "property": "effective masses", "method": {"name": "r²SCAN without spin–orbit coupling or phonons, as the bare bands' conductivity masses, averaged over each edge's carriers at 300 K", "program": "The DFT code and BoltzTraP2 26.3.1", "known_error": "We have no test on bands as narrow as its holes', whose masses depend strongly on the functional, and whose real carriers often hop as small polarons, while in our tests the electrons' masses of 12 semiconductors were 8% off HSE06's."}, "notes": ["A carrier's mass is the harmonic mean over directions.", "The distance to the next band is the least at one k-point, among the states within 0.1 eV of the edge.", "The remaining notes are on the crystal's structure and ground state.", "r²SCAN puts Cu's and Ag's filled d levels too high, so such a compound's gap is typically 0.8 to 1.5 eV too narrow, and can close."], "structure": {"cell": {"a": 7.774, "c": 10.394}, "sites": [["Ag", "4f", 0.1375, 0.1375, 0], ["Ag", "4g", 0.3, 0.7, 0], ["Zn", "4d", 0, 0.5, 0.25], ["P", "8j", 0.362, 0.362, 0.2087], ["O", "4e", 0, 0, 0.3464], ["O", "8j", 0.3653, 0.3653, 0.3537], ["O", "16k", 0.0803, 0.6927, 0.3524]], "relaxed_in": "r²SCAN", "starting_structure": "a measured one from the Crystallography Open Database"}, "values": {"electron_mass_mₑ": 0.46, "electron_masses_by_direction_mₑ": {"in the ab plane": 0.47, "along c": 0.44}, "electron_density_of_states_mass_mₑ": 0.46, "effective_density_of_conduction_states_at_300_K_per_cm3": 7.7e+18, "conduction_bottom_at": "Γ", "distance_to_the_next_conduction_band_eV": 1.49, "hole_mass_mₑ": 25, "hole_masses_by_direction_mₑ": {"in the ab plane": 21, "along c": 38}, "hole_density_of_states_mass_mₑ": 27, "effective_density_of_valence_states_at_300_K_per_cm3": 3.6e+21, "valence_top_at": "R", "distance_to_the_next_valence_band_eV": 0.0}, "ground_state": {"method": "r²SCAN", "program": "dft", "energy_above_hull_meV_per_atom": 18, "magnetic_order": "none"}, "notes_on_the_results": {"notes": ["The valence band comes within 0.02 eV of its top at Γ too.", "Two bands meet at the valence top."]}, "run_times": {"this_property": ["r²SCAN single point with band energies, 6 runs (48 atoms, 3×3×3 k-mesh): from 12 s (bands at 3 k-points) to 2.0 min (bands at 320 k-points) on 16 vCPUs (AMD EPYC), summing to 6.1 min.", "r²SCAN single point with band energies (48 atoms, 3×3×3 k-mesh, bands at 1 k-point): 32 s on 4 vCPUs (AMD EPYC).", "BoltzTraP2, band interpolation and Boltzmann transport (48 atoms, 19 bands, 193 irreducible k-points): 7 s on 4 vCPUs (Intel Xeon).", "Together these used 1.7 vCPU-hours."]}}